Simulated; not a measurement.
{"subject": "InGaZnO₄ with Sc on 25% of the In sites (3.1×10²¹ cm⁻³)", "series": ["Dopants on 25% of the In sites of InGaZnO₄ (3.1×10²¹ cm⁻³)", "Sc on In in InGaZnO₄"], "host": {"name": "InGaZnO₄", "space_group": "R3m", "conventional_vectors_ang": {"a": [-1.655, 2.867, 0.0], "b": [3.311, 0.0, 0.0], "c": [0.0, 0.0, -25.765]}, "about": "Its lattice was relaxed beforehand in our DFT code, with r²SCAN. It's a crystal with its Ga and Zn in separate layers. Real IGZO has those mixed, and in transistors is mostly amorphous.", "conduction_edge_at": "Γ", "valence_edge_at": "0.33 of the way from Γ to Z"}, "cell": {"about": "One neutral dopant in a periodic cell with the undoped lattice, so the dopants form an ordered array, all of them substitutional, with no pairs, clusters or compensating defects. It doesn't show whether so much can be dissolved, or how much of it would be active in a real sample. In particular, one neutral dopant can't form a negative DX centre by taking another's electron.", "formula": "Zn4In3Ga4O16Sc", "nearest_dopants_apart_ang": 6.6, "vectors_ang": [[-3.311, 5.734, 0.0], [6.621, 0.0, 0.0], [0.0, -3.823, -8.588]]}, "structure": {"method": "r²SCAN in VASP 6.6.1 (our patched build), on a k-mesh of 4×4×4, shifted off Γ, with our own optimiser. PBEsol first relaxed 6 starts with no symmetry in a cell of 63 atoms: the dopant on its site, with its neighbours moved out or in, with a bond broken in either of two ways, and shaken. r²SCAN then relaxed the lowest few there, each with the symmetry that it nearly had, and the best once more with no symmetry and a bond stretched. The lowest, and up to three others that might be lower at this concentration, were then relaxed in this cell. A form with less symmetry is taken only if it's lower by about 0.03 eV. In r²SCAN, a dopant whose valence differs from the replaced atom's began with a moment, and unless one is given lost it, or was lower without it. A hybrid's own relaxation, which wasn't run, might trap a carrier that this leaves free.", "site": "In site, beside 6 O", "point_group": "3m", "keeps_the_site's_symmetry": true, "dopant's_move_ang": 0.01, "bonds_ang": ["O 2.147", "O 2.147", "O 2.147", "O 2.158", "O 2.158", "O 2.158"], "the_replaced_atom's_bonds_ang": ["O 2.185", "O 2.185", "O 2.185", "O 2.191", "O 2.191", "O 2.191"], "atoms_near_the_dopant_ang": ["Sc 0.000 0.000 0.000", "O 0.000 -1.870 1.056", "O 1.619 0.935 1.055", "O -1.619 0.935 1.055", "O 1.631 -0.942 -1.052", "O -1.631 -0.942 -1.052", "O 0.000 1.884 -1.052", "O 0.000 0.000 -3.028"]}, "lattice_strain": {"method": "r²SCAN in VASP 6.6.1 (our patched build): the doped cell's stress, less the undoped cell's and corrected for the plane waves' cutoff and the forces left on its atoms, over the host's stiffness. This is the strain that would free the cell, to first order, averaged over the dopant's orientations. It includes the free carriers' own effect. The bands below are at the undoped lattice, and the gap's further change is the undoped host's under this strain, in r²SCAN.", "known_error": "Against measured lattices, for 17 dopants in Si, Ge, diamond, GaAs, GaSb and two oxides, the median error in the strain over the dopants' density was 0.25 Å³, or 9%, with every sign right, which passed our check. In those oxides, Nb's in SrTiO₃ was 1% too large, and Sn's in In₂O₃ 37% too small. It has no layered host.", "mean_linear_strain_percent": -0.209, "by_axis_percent": {"across c": -0.225, "along c": -0.178}, "linear_strain_over_the_dopants'_density_ang3": -0.68, "gap's_further_change_eV": 0.023}, "bands": {"method": "Each method is a self-consistent run in VASP 6.6.1 (our patched build) on the structure above, with a Gaussian smearing of 0.08 eV and no spin–orbit coupling. Our own script unfolds its orbitals by projecting them on the host's Bloch states. A doped cell's band edge is where most of the weight of the host's edge state has gone, so the dopant's own states may lie in the gap beyond it. Where the dopant splits degenerate states, an edge or valley is the mean of those that fold onto one k-point of the cell. Changes are from the same cell with no dopant, and an edge's own shift is against the mean potential at the cores of the host's atoms beyond the dopant's neighbours. A share on an atom is that of the weight within all the atoms' spheres. Carriers count as free where over half of their orbital (or 35%, if that gives a whole number of them) lies on the host's few states nearest the edge, or nearly all on its nearest dozen, and the edge itself holds some. Two filled orbitals that share one such state evenly count as one. The plane waves reach 430 eV, with the PAW files Ga_d_GW, In_d_GW, O_GW, Sc_sv and Zn_GW. The array folds host states near the conduction edge onto each other, and the dopant's self-consistent potential mixes them. The scattering potential is the root-mean-square matrix element between those that first become nearly level, about 2.69 eV from the edge and 1.12 Å⁻¹ apart, times the cell's volume. Where a second band is nearly level at the same wavevector, the mean includes the element with it too, which may be zero by symmetry. In the Born approximation the rate of scattering between them goes as its square. It isn't a mobility, and says nothing of scattering between other states. It's left out where the dopant mixes them strongly with further levels. Levels are from the doped cell's valence edge, and their ranges are over the k-points that were run. The dopant's own are the states with over a quarter of their weight on it, within the energies that were looked at.", "known_error": "For 11 isovalent dopants in tetrahedral hosts and In₂O₃, HSE06's change of gap, with the lattice free, always had the measured sign, and a median error of 0.02 eV, or 18% (15 to 34% in the meta-GGAs). It missed our check on the differences between one host's dopants. In our tests on F in ZnO and Al in Si, a cutoff of 620 eV with finer grids moved the meta-GGAs' change of gap, Fermi level and mass by at most 1%. For Al in 54 atoms of Si, a finer k-mesh moved HSE06's by 3%, 1% and under 1%. The array's shape matters. For 147 dopants in two shapes of cell, scaled to one concentration, r²SCAN's change of gap differed by a median of 0.012 eV (28% of it), and for one in ten by over 0.04 eV, or more than its own size. ", "HSE06, a screened hybrid": {"k_mesh": "3×3×3, through Γ", "spin": "It was run without spin.", "outcome": "It gives no free carriers.", "undoped_gap_eV": 2.996, "gap_change_eV": 0.28, "conduction_edge": {"shift_eV": 0.285, "weight_kept_percent": 95, "on_the_dopant_percent": 1.8}, "valence_edge": {"shift_eV": 0.005, "weight_kept_percent": 99, "on_the_dopant_percent": 0.1}, "gap_between_the_cell's_filled_and_empty_bands_at_the_k_points_run_eV": 3.276, "conduction_band_at_the_level_that_one_electron_for_each_dopant_would_reach": {"slope_over_the_undoped_band's": 0.96, "at_each_pair_of_k_points": [0.95, 0.96], "with_only_the_seven_nearest_put_down_to_the_array": 0.95, "with_the_array's_own_slowing": 0.92, "weight_kept_percent": 94, "on_the_dopant_percent": 2.5, "mostly_in_its_shell": "d", "on_the_replaced_atom_when_undoped_percent": 5.7}, "scattering_potential_for_electrons_eV_ang3": 5.0, "dopant's_own_levels": [{"shell": "d", "lies": "in the conduction band", "mean_eV": 6.64, "range_eV": [6.01, 7.56], "filled_percent": 0, "on_the_dopant_percent": 62}], "energies_looked_at_eV": [-1.2, 6.8]}, "r²SCAN, a meta-GGA": {"k_mesh": "6×6×6, shifted off Γ", "spin": "It was run without spin.", "outcome": "It gives no free carriers.", "undoped_gap_eV": 1.748, "gap_change_eV": 0.286, "conduction_edge": {"shift_eV": 0.289, "weight_kept_percent": 95, "on_the_dopant_percent": 1.8}, "valence_edge": {"shift_eV": 0.002, "weight_kept_percent": 99, "on_the_dopant_percent": 0.1}, "gap_between_the_cell's_filled_and_empty_bands_at_the_k_points_run_eV": 2.034, "conduction_band_at_the_level_that_one_electron_for_each_dopant_would_reach": {"slope_over_the_undoped_band's": 0.95, "at_each_pair_of_k_points": [0.94, 0.96], "with_only_the_seven_nearest_put_down_to_the_array": 0.94, "with_the_array's_own_slowing": 0.92, "weight_kept_percent": 93, "on_the_dopant_percent": 2.9, "mostly_in_its_shell": "d", "on_the_replaced_atom_when_undoped_percent": 6.0}, "scattering_potential_for_electrons_eV_ang3": 9.0, "dopant's_own_levels": [{"shell": "d", "lies": "in the conduction band", "mean_eV": 5.01, "range_eV": [4.53, 5.45], "filled_percent": 0, "on_the_dopant_percent": 68}], "energies_looked_at_eV": [-1.2, 5.5]}, "TASK, a meta-GGA made for band gaps": {"k_mesh": "6×6×6, shifted off Γ", "spin": "It was run without spin.", "outcome": "It gives no free carriers.", "undoped_gap_eV": 2.669, "gap_change_eV": 0.294, "conduction_edge": {"shift_eV": 0.293, "weight_kept_percent": 95, "on_the_dopant_percent": 1.3}, "valence_edge": {"shift_eV": 0.0, "weight_kept_percent": 99, "on_the_dopant_percent": 0.1}, "gap_between_the_cell's_filled_and_empty_bands_at_the_k_points_run_eV": 2.962, "conduction_band_at_the_level_that_one_electron_for_each_dopant_would_reach": {"slope_over_the_undoped_band's": 0.94, "at_each_pair_of_k_points": [0.93, 0.96], "with_only_the_seven_nearest_put_down_to_the_array": 0.93, "with_the_array's_own_slowing": 0.9, "weight_kept_percent": 91, "on_the_dopant_percent": 4.1, "mostly_in_its_shell": "d", "on_the_replaced_atom_when_undoped_percent": 5.8}, "dopant's_own_levels": [{"shell": "d", "lies": "in the conduction band", "mean_eV": 5.56, "range_eV": [5.06, 6.37], "filled_percent": 0, "on_the_dopant_percent": 77}], "energies_looked_at_eV": [-1.2, 6.5]}, "LAK, a meta-GGA made for gaps and bonding": {"k_mesh": "6×6×6, shifted off Γ", "spin": "It was run without spin.", "outcome": "It gives no free carriers.", "undoped_gap_eV": 1.981, "gap_change_eV": 0.275, "conduction_edge": {"shift_eV": 0.278, "weight_kept_percent": 95, "on_the_dopant_percent": 1.9}, "valence_edge": {"shift_eV": 0.002, "weight_kept_percent": 99, "on_the_dopant_percent": 0.1}, "gap_between_the_cell's_filled_and_empty_bands_at_the_k_points_run_eV": 2.257, "conduction_band_at_the_level_that_one_electron_for_each_dopant_would_reach": {"slope_over_the_undoped_band's": 0.95, "at_each_pair_of_k_points": [0.94, 0.96], "with_only_the_seven_nearest_put_down_to_the_array": 0.94, "with_the_array's_own_slowing": 0.92, "weight_kept_percent": 92, "on_the_dopant_percent": 3.3, "mostly_in_its_shell": "d", "on_the_replaced_atom_when_undoped_percent": 5.9}, "scattering_potential_for_electrons_eV_ang3": 9.0, "dopant's_own_levels": [{"shell": "d", "lies": "in the conduction band", "mean_eV": 5.16, "range_eV": [4.71, 5.64], "filled_percent": 0, "on_the_dopant_percent": 72}], "energies_looked_at_eV": [-1.1, 5.8]}, "agreement": "The methods agree on the number of free carriers. At the undoped lattice the gap widens in HSE06, r²SCAN, TASK and LAK."}, "run_times": ["PBEsol relaxation of a doped cell in VASP, 6 runs (63 atoms): 323 to 579 s each on 8 vCPUs (AMD EPYC, Intel Xeon).", "r²SCAN relaxation of a doped cell in VASP, 2 runs (63 atoms): 2,213 to 4,025 s each on 32 vCPUs (AMD EPYC).", "r²SCAN relaxation of a doped cell in VASP (28 atoms): 926 s on 8 vCPUs (AMD EPYC).", "r²SCAN stress of the doped cell in VASP (28 atoms): 563 s on 16 vCPUs (AMD EPYC).", "r²SCAN stress of the undoped cell in VASP (28 atoms): 1,023 s on 16 vCPUs (AMD EPYC).", "r²SCAN bands of the doped cell in VASP (28 atoms): 461 s on 16 vCPUs (Intel Xeon).", "r²SCAN bands of the undoped cell in VASP (28 atoms): 681 s on 16 vCPUs (AMD EPYC).", "TASK bands of the doped cell in VASP (28 atoms): 711 s on 16 vCPUs (AMD EPYC).", "TASK bands of the undoped cell in VASP (28 atoms): 800 s on 16 vCPUs (Intel Xeon).", "LAK bands of the doped cell in VASP (28 atoms): 666 s on 16 vCPUs (AMD EPYC).", "LAK bands of the undoped cell in VASP (28 atoms): 643 s on 16 vCPUs (AMD EPYC).", "HSE06 bands of the doped cell in VASP (28 atoms): 1,858 s on 32 vCPUs (AMD EPYC).", "HSE06 bands of the undoped cell in VASP (28 atoms): 2,366 s on 32 vCPUs (AMD EPYC)."]}